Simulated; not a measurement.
{"material": "amorphous In₄₆Sn₂₇Ga₁₄Zn₁₃ oxide", "family": "amorphous oxide semiconductors", "design": {"base": "In", "second": "Sn", "second_percent": 27, "third": "Zn", "third_percent": 13, "fourth": "Ga", "fourth_percent": 14}, "nominal_atomic_percent": {"Ga": 5.45, "In": 17.9, "O": 61.09, "Sn": 10.51, "Zn": 5.06}, "method": "One cell of this glass, which learned potentials quenched from the melt and DFT then relaxed. One cell's values scatter about the glass's. Springs kept the hot anions from pairing. So fast a quench leaves more disorder than a real glass has, and the composition may really crystallise or unmix. VASP then calculated the cells in r²SCAN+rVV10 at one k-point, without spin. A cell counts as relaxed if no force is over 0.15 eV/Å. A learned potential proposes how the ions follow a strain or a field, and directions in which it slides are pinned. That can leave one cell's modulus a fifth too high. The moduli are Voigt's averages, an upper bound. Neighbours are counted within 1.32 times the cation's usual distance to its three nearest anions, and their means are over the cations. The mean bond length averages each kind of bond's median. The formation energy is from the elements' crystals and molecules, whose runs had their own cutoff and k-meshes, with no correction. The electrons' responses are plain r²SCAN's. ε∞ is from our DFT code, by perturbation theory on a 3×3×3 mesh, with the cells as VASP had relaxed them. The ions' part of κ is VASP's, with Born charges from a finite field at one k-point. The spectrum is VASP's, of independent electrons on a 3×3×3 mesh, with the empty bands raised by HSE06's shift. Tauc's line is fitted where α is 30,000 to 200,000 per cm, and no gap is given where it ends well below the cells' lowest transitions. The index is at 633 nm, from our DFT code's ε∞, with that spectrum's dispersion.", "check_against_measurements": {"summary": "Against measurements on dense films and bulk glasses of oxides and oxynitrides, this method's mean error, and its root-mean-square error in a change, were: density 1% low and 5% (45 cases); Young's modulus 18% low and 21% (29 cases); index 1% high and 3% (34 cases); dielectric constant κ 3% low and 37% (76 cases); Tauc gap 13% low and 23% (31 cases, and 1 with no value). Over amorphous materials of all sorts, they were 1% high and 2% for 50 bond lengths, and 1% high and 13% for 53 coordination numbers. No formation energy or thermal conductivity was compared. Those cases had ε∞ from VASP's finite field at one k-point, so the index and κ with our DFT code's ε∞ haven't been compared with measurements.", "properties": {"density": {"bar": "met", "least_change_taken_as_resolved": "12%"}, "Young's modulus": {"bar": "missed, with an error in a change of 21% (23% among films), against a bar of 11% and 64% for predicting no change", "least_change_taken_as_resolved": "26%"}, "refractive index": {"bar": "missed, with an error in a change of 4.1% among films, against a bar of 3.5% and 19% for predicting no change", "least_change_taken_as_resolved": "7%"}, "dielectric constant κ": {"bar": "missed, with an error in a change of 37% (45% among films), against a bar of 15% and 90% for predicting no change", "least_change_taken_as_resolved": "57%"}, "mean bond length": {"bar": "missed, with an error in a change of 2.7% among films, against a bar of 2% and 22% for predicting no change", "least_change_taken_as_resolved": "4%"}, "mean coordination number": {"bar": "missed, with an error in a change of 13% (15% among films), against a bar of 10% and 69% for predicting no change", "least_change_taken_as_resolved": "17%"}}}, "atoms_in_the_cell": {"Ga": 5, "In": 17, "O": 60, "Sn": 11, "Zn": 5}, "density_g_per_cm3": 6.464, "youngs_modulus_gpa": 120.698, "mean_coordination": 5.474, "mean_bond_length_angstrom": 2.092, "formation_energy_ev_per_atom": -1.8, "static_dielectric_constant": 15.085, "refractive_index": 2.118, "tauc_gap_ev": 2.216, "bulk_modulus_gpa": 124.627, "shear_modulus_gpa": 45.084, "electronic_dielectric_constant": 4.258, "hse06_gap_between_levels_at_gamma_ev": 2.183, "failures": [], "structure_from_the_learned_potential": {"cubic_cell_side_angstrom": 10.826, "positions_angstrom": {"Ga": [[5.971, 9.885, 5.861], [3.51, 8.683, 6.869], [1.008, 5.582, 7.478], [0.625, 8.98, 7.792], [3.561, 3.178, 3.748]], "In": [[8.812, 9.55, 3.902], [6.622, 5.014, 3.857], [5.749, 9.708, 10.475], [8.644, 1.033, 1.32], [4.262, 4.341, 8.762], [2.452, 0.65, 5.323], [1.219, 3.867, 9.985], [0.711, 1.122, 2.859], [8.812, 4.424, 6.989], [10.691, 1.472, 7.789], [0.003, 8.529, 1.206], [6.999, 1.674, 8.986], [2.296, 7.424, 9.99], [5.498, 0.71, 3.115], [8.747, 1.732, 4.678], [8.593, 7.518, 6.375], [9.733, 6.43, 9.623]], "O": [[5.974, 5.026, 1.758], [5.251, 6.576, 4.219], [9.774, 2.405, 2.825], [0.168, 10.38, 8.963], [10.002, 2.711, 6.168], [10.14, 7.978, 4.82], [4.506, 2.61, 7.531], [9.503, 8.383, 10.352], [0.479, 7.195, 8.317], [7.13, 3.239, 7.475], [4.581, 2.532, 2.33], [10.143, 0.216, 4.398], [8.023, 6.331, 8.098], [4.781, 5.832, 7.308], [3.138, 6.311, 0.88], [5.036, 0.162, 1.119], [7.695, 0.042, 10.561], [9.509, 9.016, 7.418], [0.132, 4.967, 3.364], [0.708, 4.072, 1.125], [2.824, 7.61, 5.487], [0.596, 6.598, 0.386], [3.136, 0.571, 9.915], [7.155, 3.034, 4.48], [1.709, 9.207, 0.246], [10.515, 4.611, 8.633], [0.429, 1.981, 9.746], [4.657, 7.835, 10.0], [6.786, 0.732, 5.948], [2.218, 4.826, 6.222], [5.515, 0.19, 8.753], [1.814, 2.439, 4.218], [2.939, 4.972, 3.483], [6.216, 7.93, 1.54], [8.442, 5.47, 2.869], [5.742, 2.664, 10.317], [10.518, 0.03, 1.224], [2.346, 5.429, 8.928], [7.395, 8.784, 5.182], [2.535, 8.792, 8.376], [8.428, 2.959, 0.611], [2.121, 1.363, 1.292], [3.983, 10.471, 6.485], [3.225, 3.376, 10.302], [1.911, 10.311, 3.673], [1.31, 9.652, 6.207], [4.348, 1.642, 4.744], [9.061, 8.404, 2.256], [5.117, 9.797, 4.168], [7.952, 5.716, 5.454], [5.786, 5.495, 9.844], [8.648, 5.536, 0.328], [5.366, 8.399, 6.956], [10.487, 5.472, 6.128], [4.845, 4.091, 4.989], [7.617, 0.435, 3.055], [1.271, 7.601, 2.814], [7.057, 8.664, 9.163], [8.727, 0.811, 8.237], [1.942, 1.4, 7.225]], "Sn": [[6.039, 7.067, 8.426], [5.841, 2.544, 5.972], [5.081, 6.461, 0.727], [1.231, 0.291, 10.611], [3.726, 0.845, 8.088], [9.599, 4.183, 1.777], [1.237, 8.6, 4.52], [8.807, 9.798, 9.145], [4.033, 1.86, 0.512], [1.602, 5.707, 2.099], [3.79, 5.793, 5.374]], "Zn": [[6.878, 4.1, 0.274], [9.698, 6.097, 4.3], [8.037, 6.975, 1.522], [5.668, 8.207, 3.411], [0.765, 3.97, 5.058]]}}, "structure_relaxed_by_dft": {"cubic_cell_side_angstrom": 10.792, "positions_angstrom": {"Ga": [[5.945, 9.852, 5.834], [3.499, 8.648, 6.851], [1.005, 5.578, 7.45], [0.627, 8.979, 7.771], [3.545, 3.166, 3.741]], "In": [[8.786, 9.525, 3.878], [6.594, 4.994, 3.841], [5.739, 9.656, 10.464], [8.607, 1.026, 1.315], [4.259, 4.315, 8.738], [2.449, 0.646, 5.301], [1.222, 3.882, 9.964], [0.7, 1.134, 2.855], [8.768, 4.423, 6.964], [10.663, 1.499, 7.782], [0.004, 8.499, 1.202], [6.978, 1.665, 8.962], [2.294, 7.409, 9.953], [5.478, 0.706, 3.102], [8.714, 1.721, 4.685], [8.579, 7.489, 6.346], [9.696, 6.406, 9.585]], "O": [[5.963, 5.02, 1.749], [5.223, 6.557, 4.198], [9.723, 2.4, 2.825], [0.16, 10.364, 8.951], [9.989, 2.734, 6.143], [10.109, 7.97, 4.787], [4.49, 2.578, 7.523], [9.487, 8.356, 10.314], [0.495, 7.193, 8.306], [7.097, 3.235, 7.457], [4.582, 2.545, 2.322], [10.12, 0.22, 4.4], [8.0, 6.3, 8.073], [4.76, 5.8, 7.279], [3.121, 6.275, 0.877], [5.019, 0.161, 1.116], [7.67, 0.03, 10.533], [9.478, 8.999, 7.383], [0.134, 4.943, 3.368], [0.715, 4.028, 1.141], [2.79, 7.566, 5.484], [0.583, 6.55, 0.387], [3.123, 0.583, 9.898], [7.133, 3.022, 4.469], [1.712, 9.176, 0.25], [10.48, 4.585, 8.596], [0.44, 1.992, 9.731], [4.628, 7.798, 9.946], [6.786, 0.728, 5.933], [2.186, 4.797, 6.192], [5.505, 0.165, 8.735], [1.801, 2.427, 4.209], [2.933, 4.961, 3.472], [6.19, 7.927, 1.503], [8.416, 5.443, 2.853], [5.723, 2.652, 10.286], [10.481, 0.023, 1.232], [2.352, 5.429, 8.894], [7.358, 8.736, 5.134], [2.541, 8.816, 8.37], [8.421, 2.936, 0.566], [2.122, 1.372, 1.308], [3.986, 10.431, 6.452], [3.222, 3.388, 10.29], [1.904, 10.278, 3.642], [1.319, 9.63, 6.181], [4.337, 1.628, 4.735], [9.025, 8.37, 2.24], [5.081, 9.767, 4.144], [7.897, 5.699, 5.43], [5.784, 5.472, 9.812], [8.613, 5.509, 0.314], [5.357, 8.355, 6.929], [10.418, 5.533, 6.127], [4.826, 4.075, 4.985], [7.591, 0.427, 3.05], [1.28, 7.57, 2.8], [7.046, 8.617, 9.138], [8.708, 0.822, 8.207], [1.93, 1.383, 7.21]], "Sn": [[6.024, 7.031, 8.386], [5.819, 2.533, 5.959], [5.055, 6.438, 0.718], [1.229, 0.296, 10.598], [3.711, 0.807, 8.071], [9.569, 4.163, 1.763], [1.237, 8.577, 4.495], [8.781, 9.768, 9.114], [4.024, 1.862, 0.516], [1.594, 5.679, 2.1], [3.769, 5.768, 5.357]], "Zn": [[6.87, 4.092, 0.254], [9.667, 6.092, 4.269], [7.998, 6.949, 1.503], [5.705, 8.181, 3.415], [0.723, 3.934, 5.058]]}}, "run_times": ["r²SCAN response to a field in our DFT code, 4 runs (98 to 103 atoms): 27 to 31 s each on one H100."]}